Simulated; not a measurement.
{"formula": "LaPdSnGe", "space_group": "Cmcm", "property": "surface energy and work function", "of": {"face": "(1 3 1)", "termination": "Pd, with LaSn at 0.57 Å beneath it as cut"}, "method": {"name": "r²SCAN on a slab", "program": "dft", "known_error": "In our r²SCAN tests, work functions were 0.2 eV too low on average and up to 0.7 (37 faces of 16 crystals), and five elements' mean surface energies within 21% of measurement; compounds' are untested."}, "notes": ["The surface stress is rough: in our test on one face of a metal, it went from 0.8 to 1.9 N/m with the mesh and the thickness.", "The slab is bare and stoichiometric. A learned potential (PET-OMat) chose its cut and starting positions, from which r²SCAN relaxed it, with its middle held. A reconstruction may have been missed, and no other thickness was tried.", "The values leave out spin–orbit coupling."], "structure": {"cell": {"a": 4.501, "b": 18.257, "c": 4.574}, "sites": [["La", "4c", 0, 0.12, 0.25], ["Pd", "4c", 0, 0.3118, 0.25], ["Sn", "4c", 0, 0.4554, 0.25], ["Ge", "4c", 0, 0.7485, 0.25]], "relaxed_in": "r²SCAN", "starting_structure": "a calculated one from the Open Quantum Materials Database", "slab": {"atoms": 32, "thickness_A": 11.4, "surface_cell": {"a": 6.42, "b": 10.46, "gamma": 99.3}}}, "values": {"surface_energy_J_per_m2": 0.88, "work_function_eV": 3.91, "tensile_surface_stress_averaged_over_directions_N_per_m": 1.3, "outer_atoms_move_out_from_slab_middle_A": {"Pd": -0.6}}, "ground_state": {"method": "r²SCAN", "program": "dft", "energy_above_hull_meV_per_atom": 17, "magnetic_order": "none"}, "notes_on_the_results": {"notes": ["The cut breaks 9.1 La–Pd (3.44 to 3.50 Å), 9.1 La–Sn (3.49 to 3.75 Å), 6.0 La–Ge (3.25 to 3.32 Å), 6.0 Pd–Ge (2.53 to 2.54 Å) and 1.5 Sn–Sn (2.81 Å) bonds per nm², for the two new faces together."]}, "run_times": {"this_property": ["The learned potential PET-OMat, first guess at the structure, which DFT may not use (8 atoms): 13 s on 4 vCPUs (AMD EPYC).", "The learned potential PET-OMat, screening and relaxations of candidate slabs, 3 runs (at most 112 atoms): from 31 s (1 face) to 3.2 min (14 faces) on 16 vCPUs, summing to 4.8 min.", "r²SCAN relaxation in a fixed cell, 3 runs (cell with vacuum): from 16 s (16 atoms, 64 k-points, 5 steps) to 1.7 min (32 atoms, 24 k-points, 6 steps) on 16 vCPUs, summing to 3.1 min.", "r²SCAN single point, 6 runs: from 12 s (8 atoms, 1,080 k-points) to 55 s (16 atoms, 144 k-points, cell with vacuum) on 16 vCPUs, summing to 3.6 min.", "Together these used 3.1 vCPU-hours.", "These runs were for 3 cuts of its faces together."]}}